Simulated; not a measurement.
{"formula": "PbS", "space_group": "Fm-3m", "property": "the elastic constants, and the bulk, shear and Young's moduli", "method": {"name": "small strains, starting from the crystal as relaxed in r²SCAN+D3", "program": "our DFT code", "run_in": "r²SCAN+D3", "as_run": ["Our DFT code strained the relaxed crystal, in r²SCAN+D3."], "in_general": "The cell is strained slightly along each independent direction, its atoms are relaxed, and the elastic constants are read from the stresses, in the ground state's own method and magnetic order. The moduli are Hill's means for a dense polycrystal at 0 K. They say how a perfect crystal gives at first, and nothing of when it yields or breaks. Our DFT code, VASP or ABINIT gives the forces and stresses, and our own scripts fit the constants to them. Outside our DFT code they also relax the atoms, and they correct VASP's stress for its cutoff."}, "notes": ["Our DFT code strained the relaxed crystal, in r²SCAN+D3."], "caution": "Some of these results are doubtful; see the notes after them.", "values": {"bulk_modulus_in_GPa": 60, "shear_modulus_in_GPa": 33, "Young's_modulus_in_GPa": 84}, "structure": {"cell": {"a": 5.94}, "sites": [["Pb", "4a", 0, 0, 0], ["S", "4b", 0.5, 0.5, 0.5]], "relaxed_in": "r²SCAN+D3", "starting_structure": "a measured one from the Crystallography Open Database"}, "notes_on_the_results": {"notes": ["Elastic constants in GPa (atoms relaxed under strains of about 1%): C₁₁ = 148, C₁₂ = 16.5, C₄₄ = 20.4.", "A polycrystal, by Hill's mean: bulk modulus 60.3 GPa, shear modulus 33.3 GPa, Young's modulus 84.4 GPa, Poisson's ratio 0.27. The crystal is so anisotropic that the mean is only a rough guide, since Reuss's and Voigt's bounds put the shear modulus between 28.1 and 38.5 GPa."]}, "run_times": {"this_calculation": ["Our DFT code, r²SCAN+D3 relaxation in a fixed cell for the elastic constants, 2 runs (2 atoms, 1,024 k-points, 1 step): 5 to 6 s each on 4 vCPUs (Intel Xeon)."]}}